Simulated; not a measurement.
{"formula": "Ba2Mg2Zn15", "space_group": "R-3m", "property": "optical response and colour of a metal", "method": {"name": "r²SCAN", "program": "dft", "known_error": "In our tests on 21 metals, its reflectance near 633 nm missed the measured one by 4 percentage points in the median, but by 19 to 28 in copper, TiN and AuAl₂, and in an earlier test by 38 in VN."}, "notes": ["The spectrum is that of independent particles, without local fields or spin–orbit coupling. The free electrons' damping isn't calculated, but taken as 0.1 eV. The transitions between bands are smeared by 0.1 eV, and their lifetimes, which would smooth peaks and dips, are left out.", "A reflectance is a flat surface's at normal incidence, and the colour is that of its mirror reflection in daylight. They and ε are means over polarisations. The film is free-standing and has that mean ε, and the sunlight is AM1.5G. The sphere is far smaller than the wavelength, and a value for a range is a mean over photon energy.", "The lowest plasmon is taken as the first energy at which ε₁ rises through zero with an ε₂ under 2, or under 5 if that zero is sharp. The strongest peak of energy loss can lie far higher. Over 8 eV ε₁ often grazes zero, so the plasmon can be many eV wide, and another zero could have counted. Its energy hasn't been tested against measurement."], "structure": {"cell": {"a": 9.346, "c": 13.672}, "sites": [["Ba", "6c", 0, 0, 0.345], ["Mg", "6c", 0, 0, 0.1032], ["Zn", "9d", 0.5, 0, 0.5], ["Zn", "18f", 0.2823, 0, 0], ["Zn", "18h", 0.167, 0.833, 0.4903]], "relaxed_in": "r²SCAN", "starting_structure": "a calculated one from the Alexandria database"}, "values": {"unscreened_plasma_energy_of_free_electrons_eV": 3.78, "polarisation_of_plasmon_and_onset": "none, as they are those of the mean ε", "lowest_plasmon_eV": 11.12, "interband_onset_eV": null, "reflectance_percent": {"450 nm": 75, "550 nm": 74, "633 nm": 74, "650 nm": 73}, "permittivity_at_633_nm": {"ε1": -21, "ε2": 30}, "interband_ε2": {"0.5 eV": 126, "0.75 eV": 72, "1 eV": 59, "1.25 eV": 55, "1.5 eV": 43, "2 eV": 28, "3 eV": 9.6, "5 eV": 3.4}, "plasmonic_quality_−ε1/ε2_at_633_nm": 0.7, "colour_CIELAB": {"L*": 89, "a*": 0, "b*": 0, "C*": 0}, "sunlight_absorbed_by_an_opaque_piece_percent": 26, "daylight_through_a_10_nm_film_percent": 15, "width_of_hyperbolic_range_eV": 0.0, "absorption_of_a_small_sphere_in_water_um2_per_um3": {"400 to 700 nm": 9.9, "700 to 1350 nm": 2.8}, "mean_interband_ε2_from_800_to_2500_nm": 65}, "ground_state": {"method": "r²SCAN", "program": "dft", "energy_above_hull_meV_per_atom": 68, "magnetic_order": "none"}, "notes_on_the_results": {"notes": ["With the transitions between bands, the lowest plasmon lies at 11.12 eV, where the mean ε₁ rises through zero and ε₂, with the free electrons' part, is 0.66.", "The mean ε₂ of the transitions between bands is already over 1 at 0.3 eV, the lowest energy that is looked at, so no onset is given. A clear window, in which it stays under 1 just above the plasmon, is looked for only where the plasmon lies under 5 eV.", "At 633 nm, depending on the polarisation, it reflects 72% across c and 78% along c, a contrast of 7 points by the unrounded values.", "The absorption of a small sphere of it in water has no strong, clear peak between 0.5 and 5 eV, but rises to 140 μm² per μm³ by 5 eV. The sphere's plasmon needs ε₁ near −3.5 and a small ε₂."]}, "run_times": {"this_property": ["r²SCAN single point with independent-particle optics (19 atoms, 6×6×6 k-mesh, 222 bands, k·p interpolation between the k-points): 40 s on 16 vCPUs (AMD EPYC)."]}}